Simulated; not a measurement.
{"material": "amorphous Al₀.₆Y₀.₄O₁.₅ on GaN", "family": "amorphous insulators on GaN and silicon carbide", "design": {"channel": "GaN", "host": "Al", "guest": "Y", "share": 0.4, "nitrogen": 0}, "what": "one periodic stack of amorphous Al₀.₆Y₀.₄O₁.₅ and GaN(0001), with two interfaces", "formula": "Al29Ga120Y19H18N120O81", "method": "Quenched from the melt with the learned potential PET-MAD, and partly relaxed in r²SCAN with the channel's inner planes held. The barriers use this stack's line-up, HSE06 edges for the channel, and dielectric-dependent PBE0 edges for the vibrating glass. The channel is two mirrored halves, whose backs are capped with hydrogen and face each other across a gap.", "check_against_measurements": {"summary": "Barriers for holes were compared with 18 photoemission values from three groups, mostly of simple oxides on GaN. A change of insulator within one group's values was 0.63 eV off, against 1.03 eV for predicting no change, but among the metal oxides alone it was hardly better than predicting no change. Barriers for electrons failed the same check (1.6 eV off, no better than no change), and oxynitrides, the interface's own dipole and the other properties are unchecked.", "properties": {"barrier for holes": {"bar": "missed, with an error in a change of 0.63 eV, where 0.5 was allowed and predicting no change gives 1.03", "least_change_taken_as_resolved": "0.65 eV"}}, "failed": {"barrier for electrons": "an error in a change of 1.63 eV, against a bar of 0.50 and 1.60 for predicting no change"}}, "known_limit": "Against 12 measured cases on GaN and SiC, ten of this method's conduction edges were within about 0.8 eV, as often high as low. MgO's was about 3 eV too low, and that of an oxide of Al and Ti 1.5 eV too high. So a change in the barrier for electrons between insulators was no better than predicting none.", "caveats": ["By our own rule, a cell is partly crystallised if its cations' strongest Bragg peak is over half a perfect crystal's. Glassy ones have 0.15 to 0.4 of it, and some lie between.", "The hybrid's gaps of these glasses can miss those of real films by about 2 eV either way. Silica's is 9.9 eV against a measured 8.9 (Afanas'ev and Stesmans, 2000), and MgO's barriers on GaN are 2.3 eV for holes and 0.1 for electrons, against a measured 1.2 and 2.8 (Supardan and colleagues, 2019)."], "against_photoemission": "This very pair wasn't compared. In the check's Al₂O₃ on GaN, the insulator's conduction edge over the channel's valence edge is 0.13 eV above the median of 3 series of measurements (whose values span 0.8 eV), and the barrier for holes is within 0.1 eV of the median of 2 series of measurements (whose values span 0.8 eV). In the check's Al₀.₆₄Ti₀.₃₆O₁.₆₈ on GaN, the insulator's conduction edge over the channel's valence edge is 1.55 eV above one group's measured value, and the barrier for holes is 0.66 eV above one group's measured value. This design may miss by another amount.", "quench_ps": 13.8, "partly_crystallised": false, "strongest_bragg_peak_of_the_cations": 0.366, "barriers_ev": {"electrons": 2.029, "holes": 1.451}, "r2scan_gap_at_one_k_point_ev": 2.381, "largest_force_left_ev_angstrom": 0.033, "structure_from_learned_potential": {"lattice_angstrom": [[9.567, 5.524, 0.0], [-9.567, 5.524, 0.0], [0.0, 0.0, 47.052]], "sites_fractional": [["Ga", 0.0014, 0.5038, 0.5943], ["Ga", 0.1688, 0.8334, 0.5944], ["Ga", 0.0016, 0.0028, 0.5954], ["Ga", 0.1712, 0.3433, 0.597], ["Ga", 0.3337, 0.6737, 0.594], ["Ga", 0.3317, 0.1623, 0.5946], ["Ga", 0.5033, 0.5024, 0.5952], ["Ga", 0.6714, 0.836, 0.5966], ["Ga", 0.5069, 0.0041, 0.5993], ["Ga", 0.6726, 0.3341, 0.5975], ["Ga", 0.8336, 0.6647, 0.598], ["Ga", 0.8392, 0.1724, 0.5954], ["N", 0.1655, 0.6687, 0.5806], ["N", 0.338, 0.9987, 0.5825], ["N", 0.1676, 0.1727, 0.5832], ["N", 0.3368, 0.5053, 0.5823], ["N", 0.5058, 0.838, 0.5834], ["N", 0.5021, 0.3311, 0.5835], ["N", 0.6706, 0.6697, 0.5827], ["N", 0.8367, 0.0041, 0.5826], ["N", 0.6721, 0.1696, 0.5829], ["N", 0.8335, 0.5006, 0.5822], ["N", 0.9999, 0.8347, 0.5832], ["N", 0.004, 0.3378, 0.5822], ["Ga", 0.1663, 0.6668, 0.5399], ["Ga", 0.3348, 0.9995, 0.5411], ["Ga", 0.1667, 0.1679, 0.5412], ["Ga", 0.3336, 0.5003, 0.541], ["Ga", 0.5015, 0.8349, 0.5416], ["Ga", 0.501, 0.333, 0.5414], ["Ga", 0.6677, 0.6674, 0.5414], ["Ga", 0.8335, 0.0004, 0.541], ["Ga", 0.6669, 0.167, 0.5415], ["Ga", 0.8327, 0.4999, 0.5411], ["Ga", 0.9992, 0.8327, 0.5413], ["Ga", 0.0006, 0.3337, 0.5408], ["N", 0.0, 0.5, 0.5275], ["N", 0.1667, 0.8333, 0.5275], ["N", 0.0, 0.0, 0.5275], ["N", 0.1667, 0.3333, 0.5275], ["N", 0.3333, 0.6667, 0.5275], ["N", 0.3333, 0.1667, 0.5275], ["N", 0.5, 0.5, 0.5275], ["N", 0.6667, 0.8333, 0.5275], ["N", 0.5, 0.0, 0.5275], ["N", 0.6667, 0.3333, 0.5275], ["N", 0.8333, 0.6667, 0.5275], ["N", 0.8333, 0.1667, 0.5275], ["Ga", 0.0, 0.5, 0.4859], ["Ga", 0.1667, 0.8333, 0.4859], ["Ga", 0.0, 0.0, 0.4859], ["Ga", 0.1667, 0.3333, 0.4859], ["Ga", 0.3333, 0.6667, 0.4859], ["Ga", 0.3333, 0.1667, 0.4859], ["Ga", 0.5, 0.5, 0.4859], ["Ga", 0.6667, 0.8333, 0.4859], ["Ga", 0.5, 0.0, 0.4859], ["Ga", 0.6667, 0.3333, 0.4859], ["Ga", 0.8333, 0.6667, 0.4859], ["Ga", 0.8333, 0.1667, 0.4859], ["N", 0.1667, 0.6667, 0.4723], ["N", 0.3333, 1.0, 0.4723], ["N", 0.1667, 0.1667, 0.4723], ["N", 0.3333, 0.5, 0.4723], ["N", 0.5, 0.8333, 0.4723], ["N", 0.5, 0.3333, 0.4723], ["N", 0.6667, 0.6667, 0.4723], ["N", 0.8333, 1.0, 0.4723], ["N", 0.6667, 0.1667, 0.4723], ["N", 0.8333, 0.5, 0.4723], ["N", 0.0, 0.8333, 0.4723], ["N", 1.0, 0.3333, 0.4723], ["Ga", 0.1667, 0.6667, 0.4307], ["Ga", 0.3333, 1.0, 0.4307], ["Ga", 0.1667, 0.1667, 0.4307], ["Ga", 0.3333, 0.5, 0.4307], ["Ga", 0.5, 0.8333, 0.4307], ["Ga", 0.5, 0.3333, 0.4307], ["Ga", 0.6667, 0.6667, 0.4307], ["Ga", 0.8333, 1.0, 0.4307], ["Ga", 0.6667, 0.1667, 0.4307], ["Ga", 0.8333, 0.5, 0.4307], ["Ga", 0.0, 0.8333, 0.4307], ["Ga", 1.0, 0.3333, 0.4307], ["N", 0.0, 0.5, 0.4171], ["N", 0.1667, 0.8333, 0.4171], ["N", 0.0, 0.0, 0.4171], ["N", 0.1667, 0.3333, 0.4171], ["N", 0.3333, 0.6667, 0.4171], ["N", 0.3333, 0.1667, 0.4171], ["N", 0.5, 0.5, 0.4171], ["N", 0.6667, 0.8333, 0.4171], ["N", 0.5, 0.0, 0.4171], ["N", 0.6667, 0.3333, 0.4171], ["N", 0.8333, 0.6667, 0.4171], ["N", 0.8333, 0.1667, 0.4171], ["Ga", 0.0, 0.5, 0.3755], ["Ga", 0.1667, 0.8333, 0.3755], ["Ga", 0.0, 0.0, 0.3755], ["Ga", 0.1667, 0.3333, 0.3755], ["Ga", 0.3333, 0.6667, 0.3755], ["Ga", 0.3333, 0.1667, 0.3755], ["Ga", 0.5, 0.5, 0.3755], ["Ga", 0.6667, 0.8333, 0.3755], ["Ga", 0.5, 0.0, 0.3755], ["Ga", 0.6667, 0.3333, 0.3755], ["Ga", 0.8333, 0.6667, 0.3755], ["Ga", 0.8333, 0.1667, 0.3755], ["N", 0.1667, 0.6667, 0.3619], ["N", 0.3333, 1.0, 0.3619], ["N", 0.1667, 0.1667, 0.3619], ["N", 0.3333, 0.5, 0.3619], ["N", 0.5, 0.8333, 0.3619], ["N", 0.5, 0.3333, 0.3619], ["N", 0.6667, 0.6667, 0.3619], ["N", 0.8333, 1.0, 0.3619], ["N", 0.6667, 0.1667, 0.3619], ["N", 0.8333, 0.5, 0.3619], ["N", 0.0, 0.8333, 0.3619], ["N", 1.0, 0.3333, 0.3619], ["H", 0.3333, 1.0, 0.3402], ["H", 0.1667, 0.1667, 0.3402], ["H", 0.3333, 0.5, 0.3402], ["H", 0.5, 0.8333, 0.3402], ["H", 0.6667, 0.6667, 0.3402], ["H", 0.6667, 0.1667, 0.3402], ["H", 0.8333, 0.5, 0.3402], ["H", 0.0, 0.8333, 0.3402], ["H", 1.0, 0.3333, 0.3402], ["Ga", 0.0065, 0.5033, 0.0009], ["Ga", 0.1718, 0.8349, 0.9994], ["Ga", 0.9985, 0.0019, 0.9987], ["Ga", 0.169, 0.3312, 0.0021], ["Ga", 0.3328, 0.6665, 0.0008], ["Ga", 0.3346, 0.1639, 0.9983], ["Ga", 0.502, 0.5048, 0.9989], ["Ga", 0.6702, 0.8415, 0.9979], ["Ga", 0.502, 0.0028, 0.0026], ["Ga", 0.671, 0.3364, 0.0007], ["Ga", 0.8347, 0.6685, 0.9994], ["Ga", 0.8364, 0.1688, 0.0023], ["N", 0.1702, 0.6703, 0.0149], ["N", 0.3339, 0.0018, 0.0142], ["N", 0.1687, 0.1638, 0.0136], ["N", 0.3351, 0.5007, 0.0141], ["N", 0.5011, 0.8333, 0.013], ["N", 0.5001, 0.335, 0.0116], ["N", 0.6684, 0.6714, 0.0126], ["N", 0.8352, 0.0008, 0.0142], ["N", 0.6693, 0.1702, 0.0154], ["N", 0.8372, 0.5035, 0.0137], ["N", 0.0031, 0.836, 0.0117], ["N", 0.0047, 0.3357, 0.0141], ["Ga", 0.1673, 0.6675, 0.0556], ["Ga", 0.3328, 0.0003, 0.0553], ["Ga", 0.1669, 0.1654, 0.055], ["Ga", 0.334, 0.5003, 0.0554], ["Ga", 0.5006, 0.8329, 0.0549], ["Ga", 0.4995, 0.3333, 0.0544], ["Ga", 0.6669, 0.6675, 0.0544], ["Ga", 0.8335, 0.9993, 0.0553], ["Ga", 0.6671, 0.1674, 0.056], ["Ga", 0.8339, 0.5007, 0.0551], ["Ga", 0.0007, 0.8339, 0.0543], ["Ga", 0.0007, 0.3339, 0.0556], ["N", 0.0, 0.5, 0.0688], ["N", 0.1667, 0.8333, 0.0688], ["N", 0.0, 0.0, 0.0688], ["N", 0.1667, 0.3333, 0.0688], ["N", 0.3333, 0.6667, 0.0688], ["N", 0.3333, 0.1667, 0.0688], ["N", 0.5, 0.5, 0.0688], ["N", 0.6667, 0.8333, 0.0688], ["N", 0.5, 0.0, 0.0688], ["N", 0.6667, 0.3333, 0.0688], ["N", 0.8333, 0.6667, 0.0688], ["N", 0.8333, 0.1667, 0.0688], ["Ga", 0.0, 0.5, 0.1104], ["Ga", 0.1667, 0.8333, 0.1104], ["Ga", 0.0, 0.0, 0.1104], ["Ga", 0.1667, 0.3333, 0.1104], ["Ga", 0.3333, 0.6667, 0.1104], ["Ga", 0.3333, 0.1667, 0.1104], ["Ga", 0.5, 0.5, 0.1104], ["Ga", 0.6667, 0.8333, 0.1104], ["Ga", 0.5, 0.0, 0.1104], ["Ga", 0.6667, 0.3333, 0.1104], ["Ga", 0.8333, 0.6667, 0.1104], ["Ga", 0.8333, 0.1667, 0.1104], ["N", 0.1667, 0.6667, 0.124], ["N", 0.3333, 1.0, 0.124], ["N", 0.1667, 0.1667, 0.124], ["N", 0.3333, 0.5, 0.124], ["N", 0.5, 0.8333, 0.124], ["N", 0.5, 0.3333, 0.124], ["N", 0.6667, 0.6667, 0.124], ["N", 0.8333, 1.0, 0.124], ["N", 0.6667, 0.1667, 0.124], ["N", 0.8333, 0.5, 0.124], ["N", 0.0, 0.8333, 0.124], ["N", 1.0, 0.3333, 0.124], ["Ga", 0.1667, 0.6667, 0.1656], ["Ga", 0.3333, 1.0, 0.1656], ["Ga", 0.1667, 0.1667, 0.1656], ["Ga", 0.3333, 0.5, 0.1656], ["Ga", 0.5, 0.8333, 0.1656], ["Ga", 0.5, 0.3333, 0.1656], ["Ga", 0.6667, 0.6667, 0.1656], ["Ga", 0.8333, 1.0, 0.1656], ["Ga", 0.6667, 0.1667, 0.1656], ["Ga", 0.8333, 0.5, 0.1656], ["Ga", 0.0, 0.8333, 0.1656], ["Ga", 1.0, 0.3333, 0.1656], ["N", 0.0, 0.5, 0.1792], ["N", 0.1667, 0.8333, 0.1792], ["N", 0.0, 0.0, 0.1792], ["N", 0.1667, 0.3333, 0.1792], ["N", 0.3333, 0.6667, 0.1792], ["N", 0.3333, 0.1667, 0.1792], ["N", 0.5, 0.5, 0.1792], ["N", 0.6667, 0.8333, 0.1792], ["N", 0.5, 0.0, 0.1792], ["N", 0.6667, 0.3333, 0.1792], ["N", 0.8333, 0.6667, 0.1792], ["N", 0.8333, 0.1667, 0.1792], ["Ga", 0.0, 0.5, 0.2208], ["Ga", 0.1667, 0.8333, 0.2208], ["Ga", 0.0, 0.0, 0.2208], ["Ga", 0.1667, 0.3333, 0.2208], ["Ga", 0.3333, 0.6667, 0.2208], ["Ga", 0.3333, 0.1667, 0.2208], ["Ga", 0.5, 0.5, 0.2208], ["Ga", 0.6667, 0.8333, 0.2208], ["Ga", 0.5, 0.0, 0.2208], ["Ga", 0.6667, 0.3333, 0.2208], ["Ga", 0.8333, 0.6667, 0.2208], ["Ga", 0.8333, 0.1667, 0.2208], ["N", 0.1667, 0.6667, 0.2344], ["N", 0.3333, 1.0, 0.2344], ["N", 0.1667, 0.1667, 0.2344], ["N", 0.3333, 0.5, 0.2344], ["N", 0.5, 0.8333, 0.2344], ["N", 0.5, 0.3333, 0.2344], ["N", 0.6667, 0.6667, 0.2344], ["N", 0.8333, 1.0, 0.2344], ["N", 0.6667, 0.1667, 0.2344], ["N", 0.8333, 0.5, 0.2344], ["N", 0.0, 0.8333, 0.2344], ["N", 1.0, 0.3333, 0.2344], ["H", 0.3333, 1.0, 0.2561], ["H", 0.1667, 0.1667, 0.2561], ["H", 0.3333, 0.5, 0.2561], ["H", 0.5, 0.8333, 0.2561], ["H", 0.6667, 0.6667, 0.2561], ["H", 0.6667, 0.1667, 0.2561], ["H", 0.8333, 0.5, 0.2561], ["H", 0.0, 0.8333, 0.2561], ["H", 1.0, 0.3333, 0.2561], ["Y", 0.4773, 0.3144, 0.6565], ["O", 0.6821, 0.4816, 0.6813], ["Y", 0.6795, 0.6985, 0.9353], ["O", 0.8322, 0.968, 0.7393], ["Y", 0.667, 0.1531, 0.6701], ["O", 0.4447, 0.7608, 0.7796], ["O", 0.2203, 0.6759, 0.7393], ["O", 0.9581, 0.6697, 0.7926], ["O", 0.8068, 0.6693, 0.8614], ["O", 0.5266, 0.9608, 0.8176], ["O", 0.3147, 0.7783, 0.9145], ["O", 0.882, 0.1786, 0.6355], ["Al", 0.7015, 0.9533, 0.713], ["O", 0.1322, 0.3484, 0.8603], ["O", 0.8775, 0.4814, 0.7422], ["Al", 0.1686, 0.162, 0.9472], ["Y", 0.6664, 0.6703, 0.6642], ["Al", 0.4669, 0.2329, 0.8453], ["O", 0.072, 0.304, 0.6881], ["Al", 0.1237, 0.3169, 0.8975], ["O", 0.0073, 0.0021, 0.6368], ["O", 0.6247, 0.7663, 0.7138], ["O", 0.7305, 0.4435, 0.8976], ["O", 0.317, 0.2743, 0.6871], ["O", 0.3142, 0.9963, 0.7301], ["Al", 0.6736, 0.1709, 0.9512], ["O", 0.8778, 0.3682, 0.676], ["Al", 0.5921, 0.0239, 0.8512], ["O", 0.5545, 0.1558, 0.8601], ["O", 0.9522, 0.2635, 0.9066], ["O", 0.1819, 0.1519, 0.7299], ["O", 0.3097, 0.201, 0.8616], ["Al", 0.2113, 0.8257, 0.7474], ["Al", 0.9492, 0.1208, 0.7624], ["O", 0.5623, 0.5888, 0.8971], ["O", 0.4031, 0.2269, 0.8092], ["Al", 0.9094, 0.6401, 0.7579], ["O", 0.4968, 0.4962, 0.6338], ["O", 0.8209, 0.1694, 0.9639], ["O", 0.5491, 0.063, 0.7628], ["Al", 0.016, 0.7967, 0.6973], ["O", 0.829, 0.1129, 0.789], ["O", 0.5434, 0.0317, 0.6366], ["O", 0.304, 0.1315, 0.6336], ["Al", 0.8454, 0.844, 0.8668], ["O", 0.0288, 0.5281, 0.9626], ["O", 0.2621, 0.4688, 0.9131], ["Al", 0.2042, 0.302, 0.7094], ["O", 0.0732, 0.1153, 0.7864], ["O", 0.147, 0.1674, 0.9093], ["O", 0.8596, 0.7969, 0.6951], ["Al", 0.1768, 0.6697, 0.9438], ["O", 0.7189, 0.8544, 0.6352], ["Al", 0.4448, 0.9228, 0.7852], ["O", 0.5756, 0.4184, 0.8472], ["O", 0.6657, 0.1259, 0.9157], ["Al", 0.1065, 0.488, 0.8439], ["O", 0.2017, 0.5922, 0.6789], ["Y", 0.7679, 0.2529, 0.7685], ["Y", 0.8268, 0.5447, 0.8248], ["Al", 0.1553, 0.9833, 0.6471], ["O", 0.2084, 0.9313, 0.8912], ["O", 0.0009, 0.5099, 0.6342], ["O", 0.9733, 0.2787, 0.747], ["O", 0.4262, 0.5902, 0.8452], ["Y", 0.2587, 0.1066, 0.7708], ["Y", 0.8561, 0.5116, 0.9369], ["O", 0.5144, 0.0361, 0.9643], ["Al", 0.1772, 0.7525, 0.8896], ["O", 0.4678, 0.2896, 0.752], ["O", 0.4879, 0.5291, 0.9597], ["O", 0.1995, 0.3234, 0.9625], ["O", 0.786, 0.033, 0.6816], ["Al", 0.138, 0.6691, 0.652], ["O", 0.69, 0.3976, 0.7903], ["Al", 0.2884, 0.1122, 0.7047], ["Y", 0.9239, 0.0916, 0.8278], ["Y", 0.842, 0.0505, 0.9282], ["O", 0.6877, 0.2279, 0.7233], ["O", 0.1547, 0.9621, 0.6841], ["O", 0.3041, 0.1332, 0.958], ["Y", 0.3944, 0.6942, 0.7098], ["O", 0.1704, 0.3879, 0.636], ["O", 0.0145, 0.9956, 0.8609], ["Al", 0.8352, 0.4979, 0.6572], ["O", 0.0524, 0.644, 0.9144], ["Al", 0.5187, 0.369, 0.786], ["O", 0.2681, 0.4653, 0.7279], ["O", 0.4741, 0.1644, 0.6933], ["Al", 0.0052, 0.3383, 0.6559], ["O", 0.6862, 0.3371, 0.6373], ["O", 0.2079, 0.8285, 0.9611], ["O", 0.8195, 0.6561, 0.96], ["Al", 0.3199, 0.489, 0.9483], ["O", 0.174, 0.4653, 0.8112], ["O", 0.8172, 0.6317, 0.6363], ["Y", 0.3202, 0.3833, 0.8322], ["O", 0.0031, 0.6545, 0.6781], ["O", 0.5402, 0.9513, 0.7093], ["Al", 0.3009, 0.5461, 0.6532], ["Al", 0.655, 0.5258, 0.8776], ["O", 0.9279, 0.4396, 0.8446], ["O", 0.8041, 0.866, 0.9023], ["Al", 0.7814, 0.7885, 0.7285], ["Y", 0.6584, 0.4117, 0.7249], ["O", 0.7757, 0.8704, 0.8342], ["Y", 0.0326, 0.453, 0.7155], ["O", 0.1987, 0.6486, 0.8635], ["O", 0.6901, 0.3308, 0.9615], ["O", 0.1558, 0.8289, 0.6346], ["Y", 0.3604, 0.9863, 0.9319], ["O", 0.6874, 0.8655, 0.959], ["O", 0.7566, 0.6411, 0.7465], ["O", 0.3026, 0.6297, 0.9615], ["O", 0.7766, 0.1222, 0.8528], ["O", 0.4373, 0.4737, 0.7905], ["Al", 0.8559, 0.0127, 0.6496], ["Al", 0.5096, 0.0806, 0.7264], ["Y", 0.559, 0.7756, 0.8222], ["Y", 0.406, 0.665, 0.8858], ["O", 0.2744, 0.903, 0.7807], ["O", 0.2975, 0.678, 0.632], ["O", 0.041, 0.7831, 0.7352], ["Y", 0.2901, 0.5425, 0.7729], ["Al", 0.1698, 0.0639, 0.88], ["O", 0.5382, 0.8601, 0.8659], ["Y", 0.7889, 0.283, 0.881], ["O", 0.445, 0.6048, 0.6748], ["O", 0.0034, 0.0375, 0.9596]]}, "structure_after_r2scan": {"lattice_angstrom": [[9.567, 5.524, 0.0], [-9.567, 5.524, 0.0], [0.0, 0.0, 47.052]], "sites_fractional": [["Ga", 0.9996, 0.502, 0.5945], ["Ga", 0.1678, 0.832, 0.5947], ["Ga", 0.0001, 0.0015, 0.5957], ["Ga", 0.1693, 0.3417, 0.5971], ["Ga", 0.3323, 0.6721, 0.5944], ["Ga", 0.3299, 0.1607, 0.5949], ["Ga", 0.5017, 0.5007, 0.5954], ["Ga", 0.6701, 0.8344, 0.5968], ["Ga", 0.5056, 0.0028, 0.5995], ["Ga", 0.6708, 0.3326, 0.5977], ["Ga", 0.8318, 0.6629, 0.5982], ["Ga", 0.8376, 0.1705, 0.5956], ["N", 0.1642, 0.6673, 0.5808], ["N", 0.3366, 0.9975, 0.5825], ["N", 0.1661, 0.1714, 0.5833], ["N", 0.3352, 0.5038, 0.5824], ["N", 0.5044, 0.8364, 0.5835], ["N", 0.5004, 0.3294, 0.5836], ["N", 0.6692, 0.6682, 0.5828], ["N", 0.8355, 0.0027, 0.5827], ["N", 0.671, 0.1685, 0.583], ["N", 0.832, 0.4992, 0.5823], ["N", 0.9988, 0.8336, 0.5834], ["N", 0.0024, 0.3363, 0.5823], ["Ga", 0.1661, 0.6667, 0.5401], ["Ga", 0.3347, 0.9994, 0.5412], ["Ga", 0.1664, 0.1678, 0.5413], ["Ga", 0.3334, 0.5003, 0.5411], ["Ga", 0.5013, 0.8348, 0.5417], ["Ga", 0.5008, 0.3328, 0.5416], ["Ga", 0.6676, 0.6673, 0.5415], ["Ga", 0.8334, 0.0003, 0.5411], ["Ga", 0.6668, 0.1669, 0.5417], ["Ga", 0.8325, 0.4998, 0.5412], ["Ga", 0.9991, 0.8326, 0.5415], ["Ga", 0.0004, 0.3336, 0.541], ["N", 0.0, 0.5, 0.5275], ["N", 0.1667, 0.8333, 0.5275], ["N", 0.0, 0.0, 0.5275], ["N", 0.1667, 0.3333, 0.5275], ["N", 0.3333, 0.6667, 0.5275], ["N", 0.3333, 0.1667, 0.5275], ["N", 0.5, 0.5, 0.5275], ["N", 0.6667, 0.8333, 0.5275], ["N", 0.5, 0.0, 0.5275], ["N", 0.6667, 0.3333, 0.5275], ["N", 0.8333, 0.6667, 0.5275], ["N", 0.8333, 0.1667, 0.5275], ["Ga", 0.0, 0.5, 0.4859], ["Ga", 0.1667, 0.8333, 0.4859], ["Ga", 0.0, 0.0, 0.4859], ["Ga", 0.1667, 0.3333, 0.4859], ["Ga", 0.3333, 0.6667, 0.4859], ["Ga", 0.3333, 0.1667, 0.4859], ["Ga", 0.5, 0.5, 0.4859], ["Ga", 0.6667, 0.8333, 0.4859], ["Ga", 0.5, 0.0, 0.4859], ["Ga", 0.6667, 0.3333, 0.4859], ["Ga", 0.8333, 0.6667, 0.4859], ["Ga", 0.8333, 0.1667, 0.4859], ["N", 0.1667, 0.6667, 0.4723], ["N", 0.3333, 1.0, 0.4723], ["N", 0.1667, 0.1667, 0.4723], ["N", 0.3333, 0.5, 0.4723], ["N", 0.5, 0.8333, 0.4723], ["N", 0.5, 0.3333, 0.4723], ["N", 0.6667, 0.6667, 0.4723], ["N", 0.8333, 1.0, 0.4723], ["N", 0.6667, 0.1667, 0.4723], ["N", 0.8333, 0.5, 0.4723], ["N", 0.0, 0.8333, 0.4723], ["N", 1.0, 0.3333, 0.4723], ["Ga", 0.1667, 0.6667, 0.4307], ["Ga", 0.3333, 1.0, 0.4307], ["Ga", 0.1667, 0.1667, 0.4307], ["Ga", 0.3333, 0.5, 0.4307], ["Ga", 0.5, 0.8333, 0.4307], ["Ga", 0.5, 0.3333, 0.4307], ["Ga", 0.6667, 0.6667, 0.4307], ["Ga", 0.8333, 1.0, 0.4307], ["Ga", 0.6667, 0.1667, 0.4307], ["Ga", 0.8333, 0.5, 0.4307], ["Ga", 0.0, 0.8333, 0.4307], ["Ga", 1.0, 0.3333, 0.4307], ["N", 0.0, 0.5, 0.4171], ["N", 0.1667, 0.8333, 0.4171], ["N", 0.0, 0.0, 0.4171], ["N", 0.1667, 0.3333, 0.4171], ["N", 0.3333, 0.6667, 0.4171], ["N", 0.3333, 0.1667, 0.4171], ["N", 0.5, 0.5, 0.4171], ["N", 0.6667, 0.8333, 0.4171], ["N", 0.5, 0.0, 0.4171], ["N", 0.6667, 0.3333, 0.4171], ["N", 0.8333, 0.6667, 0.4171], ["N", 0.8333, 0.1667, 0.4171], ["Ga", 0.0, 0.5, 0.3755], ["Ga", 0.1667, 0.8333, 0.3755], ["Ga", 0.0, 0.0, 0.3755], ["Ga", 0.1667, 0.3333, 0.3755], ["Ga", 0.3333, 0.6667, 0.3755], ["Ga", 0.3333, 0.1667, 0.3755], ["Ga", 0.5, 0.5, 0.3755], ["Ga", 0.6667, 0.8333, 0.3755], ["Ga", 0.5, 0.0, 0.3755], ["Ga", 0.6667, 0.3333, 0.3755], ["Ga", 0.8333, 0.6667, 0.3755], ["Ga", 0.8333, 0.1667, 0.3755], ["N", 0.1667, 0.6667, 0.3619], ["N", 0.3333, 1.0, 0.3619], ["N", 0.1667, 0.1667, 0.3619], ["N", 0.3333, 0.5, 0.3619], ["N", 0.5, 0.8333, 0.3619], ["N", 0.5, 0.3333, 0.3619], ["N", 0.6667, 0.6667, 0.3619], ["N", 0.8333, 1.0, 0.3619], ["N", 0.6667, 0.1667, 0.3619], ["N", 0.8333, 0.5, 0.3619], ["N", 0.0, 0.8333, 0.3619], ["N", 1.0, 0.3333, 0.3619], ["H", 0.3333, 1.0, 0.3402], ["H", 0.1667, 0.1667, 0.3402], ["H", 0.3333, 0.5, 0.3402], ["H", 0.5, 0.8333, 0.3402], ["H", 0.6667, 0.6667, 0.3402], ["H", 0.6667, 0.1667, 0.3402], ["H", 0.8333, 0.5, 0.3402], ["H", 0.0, 0.8333, 0.3402], ["H", 1.0, 0.3333, 0.3402], ["Ga", 0.0028, 0.5004, 0.001], ["Ga", 0.1681, 0.8315, 0.9995], ["Ga", 0.9946, 0.9991, 0.9987], ["Ga", 0.1657, 0.3281, 0.002], ["Ga", 0.3289, 0.663, 0.0005], ["Ga", 0.3303, 0.1607, 0.9982], ["Ga", 0.4984, 0.5021, 0.9989], ["Ga", 0.6665, 0.8382, 0.9978], ["Ga", 0.4979, 0.9997, 0.0025], ["Ga", 0.6673, 0.3329, 0.0007], ["Ga", 0.8314, 0.6653, 0.9992], ["Ga", 0.8326, 0.1656, 0.0022], ["N", 0.1672, 0.6673, 0.0149], ["N", 0.3304, 0.9991, 0.0141], ["N", 0.1653, 0.1611, 0.0137], ["N", 0.3318, 0.4978, 0.0141], ["N", 0.4974, 0.8304, 0.0129], ["N", 0.4968, 0.3321, 0.0116], ["N", 0.6654, 0.6686, 0.0125], ["N", 0.8318, 0.9981, 0.0142], ["N", 0.6657, 0.167, 0.0154], ["N", 0.8337, 0.5004, 0.0137], ["N", 0.9997, 0.8333, 0.0117], ["N", 0.0015, 0.3327, 0.014], ["Ga", 0.1671, 0.6672, 0.0555], ["Ga", 0.3325, 0.0001, 0.0552], ["Ga", 0.1665, 0.1652, 0.055], ["Ga", 0.3336, 0.5, 0.0553], ["Ga", 0.5002, 0.8326, 0.0548], ["Ga", 0.499, 0.333, 0.0542], ["Ga", 0.6666, 0.6673, 0.0543], ["Ga", 0.8331, 0.9991, 0.0552], ["Ga", 0.6667, 0.1671, 0.0559], ["Ga", 0.8335, 0.5004, 0.0551], ["Ga", 0.0001, 0.8335, 0.0542], ["Ga", 0.0004, 0.3336, 0.0555], ["N", 0.0, 0.5, 0.0688], ["N", 0.1667, 0.8333, 0.0688], ["N", 0.0, 0.0, 0.0688], ["N", 0.1667, 0.3333, 0.0688], ["N", 0.3333, 0.6667, 0.0688], ["N", 0.3333, 0.1667, 0.0688], ["N", 0.5, 0.5, 0.0688], ["N", 0.6667, 0.8333, 0.0688], ["N", 0.5, 0.0, 0.0688], ["N", 0.6667, 0.3333, 0.0688], ["N", 0.8333, 0.6667, 0.0688], ["N", 0.8333, 0.1667, 0.0688], ["Ga", 0.0, 0.5, 0.1104], ["Ga", 0.1667, 0.8333, 0.1104], ["Ga", 0.0, 0.0, 0.1104], ["Ga", 0.1667, 0.3333, 0.1104], ["Ga", 0.3333, 0.6667, 0.1104], ["Ga", 0.3333, 0.1667, 0.1104], ["Ga", 0.5, 0.5, 0.1104], ["Ga", 0.6667, 0.8333, 0.1104], ["Ga", 0.5, 0.0, 0.1104], ["Ga", 0.6667, 0.3333, 0.1104], ["Ga", 0.8333, 0.6667, 0.1104], ["Ga", 0.8333, 0.1667, 0.1104], ["N", 0.1667, 0.6667, 0.124], ["N", 0.3333, 1.0, 0.124], ["N", 0.1667, 0.1667, 0.124], ["N", 0.3333, 0.5, 0.124], ["N", 0.5, 0.8333, 0.124], ["N", 0.5, 0.3333, 0.124], ["N", 0.6667, 0.6667, 0.124], ["N", 0.8333, 1.0, 0.124], ["N", 0.6667, 0.1667, 0.124], ["N", 0.8333, 0.5, 0.124], ["N", 0.0, 0.8333, 0.124], ["N", 1.0, 0.3333, 0.124], ["Ga", 0.1667, 0.6667, 0.1656], ["Ga", 0.3333, 1.0, 0.1656], ["Ga", 0.1667, 0.1667, 0.1656], ["Ga", 0.3333, 0.5, 0.1656], ["Ga", 0.5, 0.8333, 0.1656], ["Ga", 0.5, 0.3333, 0.1656], ["Ga", 0.6667, 0.6667, 0.1656], ["Ga", 0.8333, 1.0, 0.1656], ["Ga", 0.6667, 0.1667, 0.1656], ["Ga", 0.8333, 0.5, 0.1656], ["Ga", 0.0, 0.8333, 0.1656], ["Ga", 1.0, 0.3333, 0.1656], ["N", 0.0, 0.5, 0.1792], ["N", 0.1667, 0.8333, 0.1792], ["N", 0.0, 0.0, 0.1792], ["N", 0.1667, 0.3333, 0.1792], ["N", 0.3333, 0.6667, 0.1792], ["N", 0.3333, 0.1667, 0.1792], ["N", 0.5, 0.5, 0.1792], ["N", 0.6667, 0.8333, 0.1792], ["N", 0.5, 0.0, 0.1792], ["N", 0.6667, 0.3333, 0.1792], ["N", 0.8333, 0.6667, 0.1792], ["N", 0.8333, 0.1667, 0.1792], ["Ga", 0.0, 0.5, 0.2208], ["Ga", 0.1667, 0.8333, 0.2208], ["Ga", 0.0, 0.0, 0.2208], ["Ga", 0.1667, 0.3333, 0.2208], ["Ga", 0.3333, 0.6667, 0.2208], ["Ga", 0.3333, 0.1667, 0.2208], ["Ga", 0.5, 0.5, 0.2208], ["Ga", 0.6667, 0.8333, 0.2208], ["Ga", 0.5, 0.0, 0.2208], ["Ga", 0.6667, 0.3333, 0.2208], ["Ga", 0.8333, 0.6667, 0.2208], ["Ga", 0.8333, 0.1667, 0.2208], ["N", 0.1667, 0.6667, 0.2344], ["N", 0.3333, 1.0, 0.2344], ["N", 0.1667, 0.1667, 0.2344], ["N", 0.3333, 0.5, 0.2344], ["N", 0.5, 0.8333, 0.2344], ["N", 0.5, 0.3333, 0.2344], ["N", 0.6667, 0.6667, 0.2344], ["N", 0.8333, 1.0, 0.2344], ["N", 0.6667, 0.1667, 0.2344], ["N", 0.8333, 0.5, 0.2344], ["N", 0.0, 0.8333, 0.2344], ["N", 1.0, 0.3333, 0.2344], ["H", 0.3333, 1.0, 0.2561], ["H", 0.1667, 0.1667, 0.2561], ["H", 0.3333, 0.5, 0.2561], ["H", 0.5, 0.8333, 0.2561], ["H", 0.6667, 0.6667, 0.2561], ["H", 0.6667, 0.1667, 0.2561], ["H", 0.8333, 0.5, 0.2561], ["H", 0.0, 0.8333, 0.2561], ["H", 1.0, 0.3333, 0.2561], ["Y", 0.4716, 0.3115, 0.6572], ["O", 0.6767, 0.4773, 0.6815], ["Y", 0.6736, 0.6918, 0.9351], ["O", 0.8253, 0.9629, 0.7396], ["Y", 0.6615, 0.149, 0.6704], ["O", 0.4345, 0.752, 0.7796], ["O", 0.2117, 0.6682, 0.7389], ["O", 0.9469, 0.6624, 0.7928], ["O", 0.7965, 0.6603, 0.8617], ["O", 0.5165, 0.9531, 0.8176], ["O", 0.3067, 0.7712, 0.9146], ["O", 0.878, 0.1748, 0.6356], ["Al", 0.6949, 0.9489, 0.7132], ["O", 0.1238, 0.3411, 0.8603], ["O", 0.8695, 0.4752, 0.7423], ["Al", 0.1609, 0.1553, 0.947], ["Y", 0.6612, 0.6662, 0.6644], ["Al", 0.457, 0.2238, 0.8455], ["O", 0.0658, 0.2987, 0.6881], ["Al", 0.1161, 0.3096, 0.8973], ["O", 0.0039, 0.9995, 0.6371], ["O", 0.6194, 0.7625, 0.7138], ["O", 0.7216, 0.4346, 0.8979], ["O", 0.309, 0.2675, 0.6874], ["O", 0.3068, 0.9886, 0.7301], ["Al", 0.6657, 0.1638, 0.951], ["O", 0.8726, 0.3643, 0.6761], ["Al", 0.5819, 0.0152, 0.8512], ["O", 0.5444, 0.1466, 0.8604], ["O", 0.9448, 0.2562, 0.9065], ["O", 0.1747, 0.1454, 0.7303], ["O", 0.299, 0.1917, 0.8614], ["Al", 0.2036, 0.8183, 0.7472], ["Al", 0.9425, 0.1158, 0.7628], ["O", 0.5537, 0.5794, 0.8976], ["O", 0.3946, 0.2171, 0.8092], ["Al", 0.9003, 0.6332, 0.7581], ["O", 0.4935, 0.493, 0.6339], ["O", 0.8123, 0.1616, 0.964], ["O", 0.5409, 0.0547, 0.7628], ["Al", 0.0099, 0.7917, 0.6974], ["O", 0.8219, 0.1083, 0.7891], ["O", 0.5381, 0.0267, 0.6368], ["O", 0.3004, 0.1283, 0.6338], ["Al", 0.8346, 0.835, 0.8667], ["O", 0.0215, 0.5223, 0.9627], ["O", 0.2542, 0.4612, 0.913], ["Al", 0.1959, 0.2948, 0.7097], ["O", 0.0659, 0.1092, 0.7868], ["O", 0.1403, 0.1608, 0.9091], ["O", 0.854, 0.7928, 0.6953], ["Al", 0.1695, 0.6626, 0.9437], ["O", 0.7158, 0.8515, 0.6354], ["Al", 0.4359, 0.9145, 0.7851], ["O", 0.5665, 0.4089, 0.8475], ["O", 0.6602, 0.1184, 0.9157], ["Al", 0.0972, 0.4794, 0.844], ["O", 0.1958, 0.5871, 0.6789], ["Y", 0.7592, 0.246, 0.7686], ["Y", 0.8171, 0.5366, 0.8251], ["Al", 0.1519, 0.98, 0.6475], ["O", 0.1994, 0.9236, 0.8915], ["O", 0.9964, 0.5066, 0.6343], ["O", 0.9688, 0.2742, 0.7473], ["O", 0.4182, 0.5804, 0.8454], ["Y", 0.2491, 0.0965, 0.7713], ["Y", 0.8494, 0.5043, 0.9367], ["O", 0.5064, 0.03, 0.9641], ["Al", 0.17, 0.7448, 0.8894], ["O", 0.4598, 0.2801, 0.752], ["O", 0.4817, 0.524, 0.9598], ["O", 0.1939, 0.3172, 0.9625], ["O", 0.7806, 0.0291, 0.6819], ["Al", 0.1333, 0.6652, 0.6522], ["O", 0.6808, 0.3899, 0.7904], ["Al", 0.2818, 0.1064, 0.7051], ["Y", 0.9144, 0.0824, 0.8278], ["Y", 0.8321, 0.0432, 0.9279], ["O", 0.6808, 0.2215, 0.7234], ["O", 0.1489, 0.9569, 0.6843], ["O", 0.2956, 0.1259, 0.9582], ["Y", 0.3883, 0.6881, 0.71], ["O", 0.1655, 0.3839, 0.6362], ["O", 0.0041, 0.9854, 0.8609], ["Al", 0.8305, 0.4945, 0.6574], ["O", 0.0454, 0.6358, 0.9142], ["Al", 0.5089, 0.3588, 0.7859], ["O", 0.2621, 0.4588, 0.7279], ["O", 0.467, 0.1591, 0.6937], ["Al", 0.0002, 0.3343, 0.6561], ["O", 0.6817, 0.3337, 0.6375], ["O", 0.2003, 0.8212, 0.9612], ["O", 0.8129, 0.6487, 0.96], ["Al", 0.3135, 0.4824, 0.9481], ["O", 0.1649, 0.4572, 0.8113], ["O", 0.812, 0.6277, 0.6364], ["Y", 0.3093, 0.3739, 0.8318], ["O", 0.9976, 0.6504, 0.6781], ["O", 0.533, 0.945, 0.7093], ["Al", 0.2958, 0.5412, 0.6535], ["Al", 0.6453, 0.5158, 0.878], ["O", 0.9188, 0.4317, 0.8448], ["O", 0.7943, 0.8589, 0.9022], ["Al", 0.7755, 0.7841, 0.7286], ["Y", 0.6503, 0.4048, 0.7251], ["O", 0.765, 0.8615, 0.8342], ["Y", 0.0261, 0.4475, 0.7159], ["O", 0.1904, 0.6401, 0.8635], ["O", 0.6838, 0.3241, 0.9616], ["O", 0.1528, 0.8257, 0.6348], ["Y", 0.3504, 0.9789, 0.9319], ["O", 0.6798, 0.858, 0.9588], ["O", 0.7484, 0.6356, 0.7465], ["O", 0.2949, 0.6222, 0.9614], ["O", 0.7664, 0.1129, 0.8528], ["O", 0.4255, 0.462, 0.7902], ["Al", 0.8519, 0.0094, 0.6501], ["Al", 0.5023, 0.074, 0.7265], ["Y", 0.5483, 0.7663, 0.8221], ["Y", 0.3988, 0.6566, 0.8856], ["O", 0.2655, 0.8939, 0.7806], ["O", 0.2936, 0.673, 0.6323], ["O", 0.033, 0.776, 0.7354], ["Y", 0.2797, 0.5336, 0.7729], ["Al", 0.16, 0.055, 0.8799], ["O", 0.5279, 0.8512, 0.8657], ["Y", 0.7805, 0.2744, 0.8808], ["O", 0.4388, 0.5961, 0.6755], ["O", 0.9963, 0.0319, 0.9596]]}, "definitions": "The barrier for holes is the channel's valence edge less the insulator's, and that for electrons is the insulator's conduction edge less the channel's. By our own rule, the glass's valence edge passes over one filled level for every 20 anions, which in oxides usually puts it 0.2 to 0.7 eV under the highest, and with nitrogen can put it further. Its conduction edge passes over up to as many empty levels that are spread over fewer than ten atoms.", "run_times": ["r²SCAN and HSE06 on the channel's crystal (4 atoms): 11 s on 16 vCPUs (Intel Xeon).", "melt, quench and vibrations of the glass with PET-MAD, 6 runs (110 atoms): 780 to 2,327 s each on 4 vCPUs (AMD EPYC, Intel Xeon).", "r²SCAN relaxation of the glass in the DFT code, 6 runs (110 atoms): 88 to 298 s each on 16 vCPUs (AMD EPYC, Intel Xeon).", "levels of the glass in the DFT code, once with HSE06 and twice with dielectric-dependent PBE0, 6 runs (110 atoms): 151 to 569 s each on 16 vCPUs (AMD EPYC).", "melt and quench of the insulator on the channel with PET-MAD, 10 runs (297 atoms): 624 to 1,749 s each on 16 vCPUs (AMD EPYC, Intel Xeon).", "r²SCAN relaxation of the stack in the DFT code, 10 runs (387 atoms): 371 to 1,001 s each on 16 vCPUs (AMD EPYC, Intel Xeon)."]}